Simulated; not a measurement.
{"formula": "Sr3SiO5", "space_group": "I4/mcm", "property": "Seebeck coefficient against doping and temperature", "of": {"carriers": "electrons"}, "method": {"name": "Boltzmann equation at a constant relaxation time, on r²SCAN's bands with spin–orbit coupling", "program": "The DFT code and BoltzTraP2 26.3.1", "known_error": "In our only tests with gaps over 1 eV in r²SCAN, on three oxides and TiCoSb, whose gaps reach 2.2 eV, it fell short of all 14 measured coefficients, typically by a third."}, "notes": ["BoltzTraP2 interpolated the bands from 360 k-points that symmetry leaves distinct, and misses further points near the edges by about 2 meV.", "Each mass is that of one parabolic band with as many electrons and the same conductivity or Seebeck coefficient.", "The values without an axis are for grains of all orientations side by side.", "While one sign of carrier conducts, the coefficient depends on how the relaxation time changes with energy, and not on its length. The second set of values has scattering in proportion to the density of states, which in doped crystals missed measurements by more, nearly always falling short, and sometimes had the wrong sign.", "Doping only moves the Fermi level in the static crystal's bands, which is crude at 10²¹ per cm³. Phonon drag and polarons are left out, and whether the crystal can be so doped or so heated isn't calculated.", "The remaining notes are on the crystal's structure and ground state.", "The gap in r²SCAN is typically 20 to 30% too narrow, by our tests."], "caution": "Some of these results are doubtful; see the notes after them.", "structure": {"cell": {"a": 6.868, "c": 10.816}, "sites": [["Sr", "4a", 0, 0, 0.25], ["Sr", "8h", 0.1817, 0.6817, 0], ["Si", "4b", 0, 0.5, 0.25], ["O", "4c", 0, 0, 0], ["O", "16l", 0.1331, 0.6331, 0.3421]], "relaxed_in": "r²SCAN", "starting_structure": "a calculated one from the Materials Project"}, "values": {"net_doping_per_cm3": [1e+18, 1e+19, 1e+20, 1e+21], "seebeck_coefficient_microvolt_per_K": {"300 K": [-409, -228, -127, -62], "600 K": [-592, -398, -232, -109], "900 K": [-686, -489, -301, -140]}, "seebeck_coefficient_with_scattering_by_density_of_states_microvolt_per_K": {"300 K": [-327, -140, 12, -19], "600 K": [-447, -252, -78, -41], "900 K": [-535, -338, -154, -63]}, "seebeck_coefficient_by_axis_microvolt_per_K": {"a": {"300 K": [-401, -217, -109, -56], "600 K": [-569, -375, -211, -103], "900 K": [-668, -471, -285, -137]}, "c": {"300 K": [-424, -246, -152, -68], "600 K": [-622, -428, -256, -115], "900 K": [-705, -508, -317, -143]}}, "conductivity_over_relaxation_time_1e18_per_ohm_m_s": {"300 K": [0.06, 0.57, 4.1, 25], "600 K": [0.039, 0.38, 3.3, 24], "900 K": [0.03, 0.29, 2.8, 23]}, "conductivity_over_relaxation_time_by_axis_1e18_per_ohm_m_s": {"a": {"300 K": [0.058, 0.55, 3.5, 17], "600 K": [0.033, 0.32, 2.6, 17], "900 K": [0.023, 0.23, 2.1, 16]}, "c": {"300 K": [0.063, 0.61, 5.2, 42], "600 K": [0.05, 0.5, 4.7, 40], "900 K": [0.043, 0.43, 4.2, 37]}}, "fermi_level_above_the_conduction_band_bottom_eV": {"300 K": [-0.05, 0.02, 0.11, 0.26], "600 K": [-0.2, -0.08, 0.06, 0.24], "900 K": [-0.38, -0.2, -0.02, 0.21]}, "conductivity_mass_in_electron_masses": {"300 K": [0.47, 0.49, 0.69, 1.1], "600 K": [0.73, 0.75, 0.85, 1.2], "900 K": [0.95, 0.96, 1.0, 1.2]}, "seebeck_mass_in_electron_masses": {"300 K": [0.52, 0.56, 1.0, 2.1], "600 K": [1.1, 1.1, 1.4, 2.0], "900 K": [1.5, 1.5, 1.6, 1.9]}, "highest_power_factor_over_relaxation_time_1e10_W_per_m_K2_s": {"300 K": 9.8, "600 K": 29, "900 K": 45}, "doping_at_that_power_factor_per_cm3": {"300 K": 1e+21, "600 K": 9e+20, "900 K": 9e+20}, "seebeck_coefficient_at_that_power_factor_microvolt_per_K": {"300 K": -62, "600 K": -117, "900 K": -150}, "with_a_coefficient_of_at_least_100_microvolt_per_K": {"highest_power_factor_over_relaxation_time_1e10_W_per_m_K2_s": {"300 K": 8.6}, "doping_at_that_power_factor_per_cm3": {"300 K": 3e+20}, "seebeck_coefficient_at_that_power_factor_microvolt_per_K": {"300 K": -100}}, "gap_of_these_bands_eV": 4.65}, "ground_state": {"method": "r²SCAN", "program": "dft", "energy_above_hull_meV_per_atom": 11, "magnetic_order": "none"}, "notes_on_the_results": {"notes": ["The bands have a gap of 4.65 eV, against a gap of 4.65 eV without spin–orbit coupling.", "Within 0.3 eV of their bottom, the conduction bands have minima at Γ (one valley) and at the zone-boundary point k = (0, 0, 1) (one valley, 0.11 eV higher). Here k is in the reciprocal axes of the conventional cell. Valleys with a barrier of under 15 meV between them count as one.", "The highest power factor is sought among the dopings of 10¹⁷ to 10²¹ per cm³ that give the coefficient the carriers' own sign, and leave the Fermi level within 0.5 eV of the gap. At 300 K it is still rising at one of those limits. At 300 K its coefficient is under 100 μV/K in size, so the carriers' own conduction of heat would leave a poor thermoelectric.", "The remaining notes are on the crystal's structure and ground state.", "Another structure of this formula, a measured one (COD 4001112) in space group P4/ncc, lies 5 meV per atom below the crystal."]}, "run_times": {"this_property": ["r²SCAN+SOC single point with band energies, 3 runs (18 atoms, 75 k-points): from 16 s (bands at 22 k-points) to 87 s (bands at 246 k-points) on 16 vCPUs (AMD EPYC), summing to 2.5 min.", "BoltzTraP2, band interpolation and Boltzmann transport (18 atoms, 13 bands, 360 irreducible k-points): 7 s on 4 vCPUs (AMD EPYC).", "BoltzTraP2, band interpolation and search for valleys (18 atoms, 13 bands, 360 irreducible k-points): 3 s on 4 vCPUs (AMD EPYC).", "Together these used 40 vCPU-minutes."]}}